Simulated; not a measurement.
{"material": "amorphous SiO₂/largely crystalline HfO₂ with an oxide layer of 75% Dy and 25% Sr", "family": "dipole layers between amorphous silica and largely crystalline hafnia", "design": {"dopant": "Dy", "codopant": "Sr", "share": 25}, "added_cations_1e14_per_cm2": {"Dy": 5.44, "Sr": 1.81}, "method": "Learned potentials made this structure. NEP89 quenched the two films, and PET-MAD relaxed them, and then, with every mass set to 25 u, melted the middle of the stack at 5000 K, held it at 3200 K for 4.5 ps, cooled it to 1400 K in 9 ps and then to 100 K, and relaxed it. r²SCAN in our DFT code at 500 eV (PAW, Γ point, dipole correction) then relaxed it for up to 12 steps, towards 0.12 eV/Å. Atoms tagged 0 stayed where the potentials put them, and those tagged 2 moved as one body. The undoped stacks' and crystalline oxides' values were calculated beforehand in our DFT code, with the same PAW files. A threshold shift is the vacuum step of a blank, which is the same stack with a layer of HfO₂, less this stack's. The learned potential is poor for open 4f shells, so it melted Y in place of Dy, and only the DFT relaxation tells the two apart. There Dy is trivalent, with its 4f electrons held in the core, so their levels are left out of the gap.", "check_against_measurements": "This method missed its check: for six elements, differences between mean shifts were 0.32 V off, where 0.25 was allowed and predicting no change gives 0.44. That supports a large change's direction, and not its size. The other quantities are unchecked. Measured with Dy alone, in other stacks: about −0.25 V from a 1 nm cap, of which an unknown share reached the interface (Van Elshocht et al., Journal of Vacuum Science and Technology B 27, 209, 2009). Measured with Sr alone, in other stacks: the most negative of five caps of unknown dose (Kirsch et al., Applied Physics Letters, 2008), whose shifts were 0.25 to 0.6 V in size (Sivasubramani et al., VLSI Symposium 2007).", "limits": "There is no silicon channel, gate metal or fixed charge, and the layer was put at the interface by hand. The potentials have no explicit long-range electrostatics. PET-MAD's energies favour large dipoles more than r²SCAN's do, so it probably exaggerates differences between layers. The slab's free faces can set its gap. The melt's height is fixed by an assumed volume for each oxide, which the added thickness mostly repeats.", "note": "This is one small glass. Its step scatters from glass to glass by 0.6 to 1.2 V, depending on the layer, so only the mean of many is a prediction. A state's shares are as our DFT code divides it among the atoms, and another division would give other shares.", "caution": "Some of these results are doubtful; see the notes after them.", "zero_of_the_shifts": "The blank only adds HfO₂ to HfO₂, which should shift nothing, yet its vacuum step lies 0.26 ± 0.05 V from that of the stack with no layer, for an unknown cause. So the zero of these shifts is unsure by about that much, and those from the blank were mostly more negative than the measured ones.", "threshold_shift_of_all_cells_V": {"mean": -0.654, "standard_error": 0.077, "cells": 128, "mean_from_the_stack_with_no_layer": -0.39}, "r2SCAN": {"vacuum_step_hafnia_less_silica_eV": -0.141, "slab_gap_eV": 3.86, "highest_filled_state_shares": {"O": 0.96, "Si": 0.0, "Hf": 0.04, "Dy": 0.0, "Sr": 0.0}, "lowest_empty_state_shares": {"O": 0.63, "Si": 0.09, "Hf": 0.16, "Dy": 0.07, "Sr": 0.04}, "threshold_shift_V": -0.809, "largest_force_left_eV_per_angstrom": 0.095, "dopants": {"Dy": {"effective_coordination_number": 5.88, "oxygen_bond_angstrom": 2.296, "share_of_its_oxygens_on_Si": 0.26, "share_of_its_oxygens_on_Hf": 0.81}, "Sr": {"effective_coordination_number": 4.92, "oxygen_bond_angstrom": 2.557, "share_of_its_oxygens_on_Si": 0.56, "share_of_its_oxygens_on_Hf": 0.56}}, "Si_O_Si_bridges": 42, "oxygens_on_one_Si": 11, "O_O_bonds": 0}, "structure_from_the_learned_potentials": {"cell_angstrom": [10.5, 10.5, 29.0], "elements": "O O O O Si O O Si O O O Si O O Si O O Si O O O O O O O O O O Si O Si O Si O O Si O Si O O O O Si O Si O O Si O O Si Si Si O O Si O O O O O Si Si O Si Si O Si Si Si O O O O O O O O O O Hf Hf Hf Hf Hf O Hf O O Hf Hf O O O O O O O O Hf O O O Hf Hf O Hf O O Hf Hf O Hf O O Hf O O O O O O Hf O O Hf Hf Hf O O Hf Hf Hf O Hf O O O O O O O O O O Dy Dy Dy Dy O O O O Dy Dy O O O Sr O Sr O O", "tags": "0100001010110000100011001011011001110111011010101010100011111110001101102121212122212111221212222211221212211112222121111221121121112222111112211111111111111111111", "positions_angstrom": [[1.927, 1.31, 7.674], [8.856, 8.711, 15.567], [3.949, 4.829, 5.903], [0.362, 1.265, 5.553], [1.901, 1.433, 6.041], [4.692, 8.739, 5.419], [8.983, 7.278, 12.837], [2.369, 4.428, 6.033], [0.51, 9.056, 11.841], [0.579, 6.617, 7.477], [1.274, 6.607, 12.013], [5.655, 5.504, 11.791], [9.398, 4.539, 7.254], [5.057, 4.369, 8.104], [8.849, 8.543, 6.098], [2.846, 0.21, 5.527], [7.68, 9.334, 12.029], [0.757, 1.27, 8.79], [10.086, 7.746, 5.377], [2.122, 8.178, 5.898], [1.525, 0.968, 12.26], [10.182, 3.652, 12.022], [7.41, 8.107, 5.466], [7.438, 3.297, 8.479], [5.225, 2.575, 9.926], [5.612, 6.641, 6.712], [4.923, 7.967, 9.682], [2.447, 7.889, 10.192], [5.364, 5.053, 6.673], [2.109, 4.279, 11.228], [5.186, 9.96, 16.149], [6.166, 9.104, 7.537], [8.04, 3.655, 7.002], [5.885, 4.498, 12.979], [0.108, 4.981, 9.608], [8.959, 8.279, 9.258], [9.86, 1.13, 7.986], [0.552, 0.134, 11.323], [4.617, 1.142, 12.098], [0.749, 2.519, 9.797], [2.357, 2.89, 5.479], [8.553, 9.807, 9.624], [7.789, 7.716, 11.816], [6.804, 4.389, 6.192], [2.454, 5.473, 12.26], [1.598, 4.3, 7.488], [3.94, 8.787, 12.178], [5.981, 8.136, 6.229], [7.04, 1.146, 10.984], [1.528, 5.65, 5.278], [5.413, 1.174, 10.719], [9.491, 1.085, 6.399], [6.037, 3.766, 9.236], [8.904, 10.156, 5.947], [3.611, 9.394, 7.725], [0.962, 7.053, 5.959], [5.112, 10.404, 17.719], [10.42, 7.778, 9.745], [8.003, 7.385, 10.229], [0.993, 10.499, 9.775], [6.213, 4.938, 10.376], [8.166, 0.031, 11.019], [3.893, 7.843, 10.93], [8.875, 8.168, 7.673], [4.966, 9.235, 8.616], [0.256, 5.11, 7.992], [4.007, 6.151, 11.575], [0.598, 3.85, 10.707], [3.306, 9.262, 6.125], [1.011, 7.778, 10.903], [5.111, 0.007, 9.609], [8.444, 2.309, 6.179], [2.602, 6.548, 23.66], [7.893, 0.03, 17.648], [2.597, 1.298, 23.663], [9.868, 1.632, 16.542], [6.099, 8.988, 23.718], [6.024, 10.373, 20.073], [4.346, 1.338, 21.708], [2.306, 5.345, 19.865], [9.6, 5.176, 22.188], [4.35, 2.591, 23.292], [0.851, 7.84, 23.29], [10.154, 8.66, 14.029], [7.848, 7.84, 23.29], [1.52, 9.94, 17.298], [0.542, 6.438, 19.393], [2.054, 7.932, 19.539], [7.849, 1.34, 21.708], [0.85, 2.59, 23.291], [0.997, 9.727, 19.306], [2.6, 8.988, 23.722], [0.692, 1.332, 18.725], [0.851, 4.062, 21.902], [0.846, 1.339, 21.706], [2.6, 3.739, 23.72], [9.598, 6.544, 23.66], [7.847, 6.59, 21.706], [2.065, 1.678, 14.862], [9.151, 1.248, 18.566], [6.098, 6.547, 23.66], [9.6, 3.736, 23.714], [0.49, 7.296, 15.499], [2.602, 10.426, 22.193], [9.156, 7.209, 16.936], [6.099, 1.298, 23.663], [6.099, 5.177, 22.189], [9.662, 10.366, 20.02], [9.917, 5.059, 20.142], [4.015, 3.707, 18.239], [3.772, 6.928, 19.749], [7.849, 9.313, 21.902], [6.1, 10.427, 22.193], [9.6, 8.984, 23.714], [6.1, 3.738, 23.717], [6.588, 9.199, 18.527], [4.347, 6.588, 21.703], [8.905, 3.166, 18.466], [4.861, 5.446, 18.947], [3.528, 1.691, 17.472], [5.51, 2.633, 18.877], [4.349, 4.061, 21.903], [4.349, 7.839, 23.29], [3.08, 6.89, 16.684], [1.596, 9.16, 14.229], [7.85, 2.591, 23.291], [2.147, 8.514, 16.062], [1.706, 1.607, 16.839], [4.35, 9.311, 21.904], [2.703, 10.45, 20.064], [9.072, 3.789, 16.529], [4.4, 1.081, 19.417], [9.601, 10.426, 22.191], [0.853, 9.313, 21.904], [2.6, 5.176, 22.19], [7.849, 4.063, 21.901], [4.986, 7.987, 18.725], [5.903, 0.554, 15.193], [7.556, 7.433, 18.121], [1.805, 3.604, 17.414], [10.488, 5.644, 17.533], [9.6, 1.294, 23.663], [0.848, 6.587, 21.706], [3.043, 2.724, 19.798], [6.045, 8.596, 16.338], [1.021, 3.253, 19.766], [3.247, 10.492, 13.375], [0.255, 2.129, 13.744], [5.626, 6.435, 17.07], [3.757, 9.637, 15.454], [9.725, 0.139, 14.012], [8.081, 5.583, 16.146], [4.626, 4.484, 16.436], [8.145, 0.469, 15.495], [1.728, 5.234, 15.859], [9.552, 0.756, 11.469], [10.235, 8.101, 18.509], [6.445, 6.886, 12.176], [8.443, 4.859, 13.505], [10.441, 4.026, 15.044], [5.297, 2.946, 14.73], [7.862, 2.858, 15.204], [2.629, 5.121, 13.78]]}, "structure_after_r2SCAN": {"cell_angstrom": [10.5, 10.5, 29.0], "elements": "O O O O Si O O Si O O O Si O O Si O O Si O O O O O O O O O O Si O Si O Si O O Si O Si O O O O Si O Si O O Si O O Si Si Si O O Si O O O O O Si Si O Si Si O Si Si Si O O O O O O O O O O Hf Hf Hf Hf Hf O Hf O O Hf Hf O O O O O O O O Hf O O O Hf Hf O Hf O O Hf Hf O Hf O O Hf O O O O O O Hf O O Hf Hf Hf O O Hf Hf Hf O Hf O O O O O O O O O O Dy Dy Dy Dy O O O O Dy Dy O O O Sr O Sr O O", "tags": "0100001010110000100011001011011001110111011010101010100011111110001101102121212122212111221212222211221212211112222121111221121121112222111112211111111111111111111", "positions_angstrom": [[1.927, 1.31, 7.674], [9.107, 8.402, 15.432], [3.949, 4.829, 5.903], [0.362, 1.265, 5.553], [1.901, 1.433, 6.041], [4.692, 8.739, 5.419], [9.063, 7.15, 12.693], [2.369, 4.428, 6.033], [0.595, 8.952, 11.733], [0.579, 6.617, 7.477], [1.343, 6.533, 11.973], [5.728, 5.476, 11.79], [9.398, 4.539, 7.254], [5.057, 4.369, 8.104], [8.849, 8.543, 6.098], [2.846, 0.21, 5.527], [7.724, 9.281, 12.014], [0.757, 1.27, 8.79], [10.086, 7.746, 5.377], [2.122, 8.178, 5.898], [1.624, 0.867, 12.152], [10.306, 3.587, 12.01], [7.41, 8.107, 5.466], [7.438, 3.297, 8.479], [5.263, 2.542, 9.909], [5.612, 6.641, 6.712], [4.948, 7.9, 9.572], [2.474, 7.708, 10.062], [5.364, 5.053, 6.673], [2.194, 4.26, 11.077], [5.426, 9.695, 15.902], [6.166, 9.104, 7.537], [8.04, 3.655, 7.002], [5.998, 4.466, 12.965], [0.112, 4.96, 9.601], [8.969, 8.238, 9.254], [9.86, 1.13, 7.986], [0.606, 0.039, 11.275], [4.76, 1.166, 12.137], [0.768, 2.506, 9.773], [2.357, 2.89, 5.479], [8.622, 9.772, 9.624], [7.824, 7.664, 11.781], [6.804, 4.389, 6.192], [2.553, 5.405, 12.15], [1.598, 4.3, 7.488], [3.965, 8.752, 11.994], [5.981, 8.136, 6.229], [7.114, 1.108, 10.945], [1.528, 5.65, 5.278], [5.485, 1.158, 10.72], [9.491, 1.085, 6.399], [6.044, 3.757, 9.231], [8.904, 10.156, 5.947], [3.611, 9.394, 7.725], [0.962, 7.053, 5.959], [5.386, 10.09, 17.486], [10.41, 7.674, 9.716], [7.966, 7.362, 10.178], [0.99, 10.457, 9.708], [6.26, 4.916, 10.364], [8.228, -0.018, 11.02], [3.921, 7.744, 10.811], [8.875, 8.168, 7.673], [4.966, 9.235, 8.616], [0.256, 5.11, 7.992], [4.078, 6.098, 11.496], [0.656, 3.826, 10.677], [3.306, 9.262, 6.125], [1.057, 7.662, 10.814], [5.125, -0.025, 9.639], [8.444, 2.309, 6.179], [2.918, 6.147, 23.415], [8.146, -0.28, 17.428], [2.914, 0.898, 23.418], [10.151, 1.313, 16.344], [6.416, 8.587, 23.474], [6.317, 10.005, 19.83], [4.663, 0.937, 21.464], [2.646, 4.949, 19.589], [9.917, 4.776, 21.943], [4.667, 2.19, 23.048], [1.168, 7.439, 23.045], [10.391, 8.368, 13.898], [8.165, 7.44, 23.045], [1.766, 9.56, 17.088], [0.85, 6.048, 19.164], [2.357, 7.54, 19.247], [8.166, 0.94, 21.463], [1.167, 2.189, 23.046], [1.282, 9.337, 19.103], [2.917, 8.588, 23.477], [0.966, 0.911, 18.531], [1.168, 3.661, 21.657], [1.162, 0.938, 21.462], [2.917, 3.339, 23.475], [9.915, 6.144, 23.416], [8.164, 6.189, 21.461], [2.237, 1.458, 14.69], [9.428, 0.874, 18.378], [6.415, 6.146, 23.415], [9.917, 3.335, 23.469], [0.767, 7.006, 15.345], [2.919, 10.026, 21.948], [9.425, 6.876, 16.753], [6.416, 0.897, 23.418], [6.416, 4.776, 21.944], [9.933, 9.969, 19.793], [10.226, 4.674, 19.909], [4.19, 3.379, 18.098], [4.081, 6.58, 19.528], [8.166, 8.913, 21.658], [6.416, 10.026, 21.948], [9.917, 8.584, 23.469], [6.417, 3.338, 23.472], [6.842, 8.864, 18.266], [4.664, 6.187, 21.458], [9.313, 2.806, 18.323], [5.133, 5.133, 18.634], [3.776, 1.351, 17.267], [5.741, 2.328, 18.646], [4.666, 3.66, 21.658], [4.666, 7.438, 23.045], [3.464, 6.646, 16.413], [1.832, 8.89, 14.028], [8.167, 2.19, 23.046], [2.416, 8.204, 15.813], [1.957, 1.226, 16.668], [4.666, 8.911, 21.659], [3.013, 10.044, 19.819], [9.483, 3.509, 16.396], [4.678, 0.733, 19.199], [9.918, 10.026, 21.946], [1.17, 8.912, 21.659], [2.917, 4.775, 21.945], [8.166, 3.662, 21.656], [5.232, 7.665, 18.466], [6.172, 0.314, 15.0], [7.765, 7.099, 17.82], [1.966, 3.198, 17.305], [10.773, 5.275, 17.318], [9.917, 0.894, 23.418], [1.166, 6.187, 21.461], [3.288, 2.329, 19.608], [6.238, 8.297, 16.026], [1.236, 2.854, 19.545], [3.327, 10.408, 13.275], [0.324, 1.932, 13.694], [5.724, 6.176, 16.767], [3.963, 9.456, 15.25], [9.984, -0.177, 13.875], [8.414, 5.218, 15.923], [4.504, 4.148, 16.177], [8.392, 0.182, 15.305], [2.165, 4.852, 15.74], [9.618, 0.696, 11.476], [10.476, 7.706, 18.358], [6.458, 6.884, 12.165], [8.623, 4.71, 13.454], [10.824, 3.781, 14.931], [5.51, 2.657, 14.508], [8.322, 2.549, 14.897], [2.823, 5.002, 13.627]]}, "notes_on_the_results": {"known_limit": "Where our DFT code holds a lanthanide's 4f shell in the core, it uses pslibrary's PAW files with an added f projector. That projector was set by agreement with VASP, so a repeat in VASP isn't wholly independent. "}, "run_times": ["melt and quench of 2 cells with the learned potential PET-MAD, 64 runs (163 atoms): 3,008 to 5,317 s each on 4 vCPUs (AMD EPYC, Intel Xeon).", "r²SCAN relaxation in our DFT code, 128 runs (163 atoms): 132 to 800 s each on 16 vCPUs (AMD EPYC, Intel Xeon).", "HSE06 single point in our DFT code, 4 runs (163 atoms): 485 to 1,202 s each on 16 vCPUs (AMD EPYC, Intel Xeon)."]}